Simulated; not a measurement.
{"material": "ZrB2", "space_group": "P6/mmm (191)", "method": "Plane-wave PAW DFT in our DFT code, on a perfect, fully ordered crystal, which may really be disordered, or stable only at another pressure or temperature. The main method, r²SCAN, relaxed it at 0 K within its space group, and searched its primitive cell for a lower electronic or magnetic state. Its Fermi surface is in r²SCAN, PBEsol, LAK (the meta-GGA of Lebeda, Aschebrock and Kümmel), HSE06 and r²SCAN with spin–orbit coupling, all from that structure and any moments, with no further search. Spin–orbit coupling is left out unless it's named. The interpolated bands were cut into sheets at a row of energies, for a thermal mean at 295 K, and Chambers's formula was summed over the electrons' semiclassical orbits on them, without magnetic breakdown. Except in any section on phonons, the scattering isn't calculated. Every state is assumed to have either the same mean free path λ or the same relaxation time, whose size then cancels from the weak-field Hall coefficient.", "definitions": "The Hall tensor R is that of E = (R B) × J, and is negative for electrons. Its mean is a third of its trace. The Hall density is 1/|eR|, from that mean, and counts the carriers only for a single round pocket. ρλ is the resistivity times an equal path, and its mean is that of the mean conductivity. The Hall mobility is the size of the mean R over the mean resistivity, so in an anisotropic metal it mixes directions. It's left out where the anisotropy is extreme, or puts it above the mobility for every choice of axes. The ballistic conductance is per area of the named plane. x lies along a, y in the plane of a and b, and z at right angles to both.", "tests": "Our tests, as shares of a Hall tensor's largest component (or of 0.5e-10 m³/C, if that is more), for assumed scattering: in the main method, finer meshes and sheets moved about 4,000 metals' tensors at 0 K by a median 0.3%, about one in 100 by over 10%, and the worst by 56%. Our own sum over the triangles stands in for the orbits where the usual sheets failed, where ρλ differs over tenfold between directions, or where the tensors at 0 and 295 K lie very far apart. In PBEsol, VASP with BoltzTraP2 repeated 131 cells of up to 8 atoms within a median 2.5% for equal paths and 5% for equal times, though a tenth were over about 20% off, and the worst 73%. The finer settings moved the mean transverse magnetoresistance at 100 T nm by a median 0.3% of itself and up to 20%, where it's over 0.001%. HSE06's k-mesh is twice as coarse as the others', and neither it nor the phonons' meshes were tested.", "lab_check": "Our Hall coefficients missed their lab check, which was fixed beforehand for equal paths. In 15 nonmagnetic compounds at room temperature, two of them silicides and none an aluminide, the main method's differed from the measured ones by a median 59%, with one sign wrong, and 5 of 14 elements' signs were wrong too. For equal times the compounds' differed by 57%, with no sign wrong. With the phonons' own scattering they differed by 39%, with no sign wrong, in the 14 that gave a value. Most of the measurements are of films or were read off figures, and three doubtful ones were left out. Other studies of three of our worst misses, which we looked for only afterwards, differ from those used by up to tenfold and lie nearer to ours, so these figures may overstate our errors up to twofold.", "series": ["Crystals in P6/mmm with 2 B and 1 X in the primitive cell: Hall coefficients"], "with_the_phonons'_scattering": {"method": "The linearised Boltzmann equation was solved at 295 K, at each functional's own 0 K lattice and without spin–orbit coupling, with harmonic phonons and their couplings from density-functional perturbation theory. It leaves out thermal expansion, anharmonicity, defects and all other scattering. The mean free path is ρλ over the resistivity, averaged over three axes.", "by_method": {"r²SCAN": {"Hall_coefficient_1e-10_m3_C": {"field along a": -23.5, "field along c": -13.5, "mean": -20.2}, "resistivity_uohm_cm": {"along a": 4.7, "along c": 5.76, "mean": 5.0}, "mean_free_path_nm": 45.7, "Hall_mobility_cm2_V_s": 400.0, "cell_lengths_A": [3.167, 3.167, 3.551]}, "PBEsol": {"Hall_coefficient_1e-10_m3_C": {"field along a": -24.3, "field along c": -14.0, "mean": -20.9}, "resistivity_uohm_cm": {"along a": 4.33, "along c": 5.45, "mean": 4.64}, "mean_free_path_nm": 49.3, "Hall_mobility_cm2_V_s": 450.0, "cell_lengths_A": [3.155, 3.155, 3.507]}, "RPBE": {"Hall_coefficient_1e-10_m3_C": {"field along a": -24.5, "field along c": -14.2, "mean": -21.1}, "resistivity_uohm_cm": {"along a": 4.9, "along c": 6.1, "mean": 5.24}, "mean_free_path_nm": 44.5, "Hall_mobility_cm2_V_s": 400.0, "cell_lengths_A": [3.187, 3.187, 3.561]}}, "the_resistivity's_lab_check": "This method missed its lab check. At room temperature the main method differed from the measured phonon-limited resistivities of 10 compounds by a factor of 1.6 on average (7 too low). Studies of one compound can differ by 70%. It differed from 16 less certain values, most of which include defects' resistance, by a factor of 1.9 on average (15 too low)."}, "Hall_coefficient_at_295_K_for_assumed_scattering_1e-10_m3_C": {"r²SCAN": {"equal_mean_free_paths": {"field along a": -19.2, "field along c": -12.2, "mean": -16.8}, "equal_relaxation_times": {"field along a": -22.8, "field along c": -13.7, "mean": -19.8}}, "PBEsol": {"equal_mean_free_paths": {"field along a": -20.0, "field along c": -12.9, "mean": -17.6}, "equal_relaxation_times": {"field along a": -23.9, "field along c": -14.7, "mean": -20.8}}, "LAK": {"equal_mean_free_paths": {"field along a": -18.1, "field along c": -11.5, "mean": -15.9}, "equal_relaxation_times": {"field along a": -21.3, "field along c": -12.7, "mean": -18.4}}, "HSE06": {"equal_mean_free_paths": {"field along a": -18.1, "field along c": -11.6, "mean": -16.0}, "equal_relaxation_times": {"field along a": -21.1, "field along c": -12.8, "mean": -18.3}}, "r²SCAN with spin–orbit coupling": {"equal_mean_free_paths": {"field along a": -19.3, "field along c": -12.3, "mean": -17.0}, "equal_relaxation_times": {"field along a": -23.0, "field along c": -13.9, "mean": -20.0}}}, "its_mean_for_equal_paths": {"sign": "All 5 methods with a value have it negative, though they share that assumption.", "range_across_methods_1e-10_m3_C": 1.7, "as_percent_of_their_mean_size": 10.0}, "from_that_mean": {"r²SCAN": {"sign": "as of electrons", "Hall_density_1e22_per_cm3": 0.371, "Hall_density_per_atom": 0.0381, "Hall_mobility_for_each_nm_of_path_cm2_V_s": 7.34}, "PBEsol": {"sign": "as of electrons", "Hall_density_1e22_per_cm3": 0.354, "Hall_density_per_atom": 0.0364, "Hall_mobility_for_each_nm_of_path_cm2_V_s": 7.57}, "LAK": {"sign": "as of electrons", "Hall_density_1e22_per_cm3": 0.393, "Hall_density_per_atom": 0.0404, "Hall_mobility_for_each_nm_of_path_cm2_V_s": 7.08}, "HSE06": {"sign": "as of electrons", "Hall_density_1e22_per_cm3": 0.391, "Hall_density_per_atom": 0.0402, "Hall_mobility_for_each_nm_of_path_cm2_V_s": 7.08}, "r²SCAN with spin–orbit coupling": {"sign": "as of electrons", "Hall_density_1e22_per_cm3": 0.367, "Hall_density_per_atom": 0.0378, "Hall_mobility_for_each_nm_of_path_cm2_V_s": 7.38}}, "by_band_in_r²SCAN_for_equal_paths": {"about": "The bands near the Fermi level, upwards in energy, but for those with next to no part. Two that a screw axis sticks together on a face of the zone count as one.", "bands": [{"percent_of_the_conductivity": 26.3, "part_of_the_mean_Hall_coefficient_1e-10_m3_C": 3.69}, {"percent_of_the_conductivity": 73.7, "part_of_the_mean_Hall_coefficient_1e-10_m3_C": -20.5}]}, "magnetoresistance": {"about": "The rise of the resistivity in a field, in % and to no finer than 0.001, for equal paths. It depends only on the field times the path. A mean is over fields and currents along x, y and z. These values have no lab check.", "transverse_mean": {"r²SCAN": {"100 T nm": 1.9, "1000 T nm": 78.0}, "PBEsol": {"100 T nm": 2.0, "1000 T nm": 80.0}, "LAK": {"100 T nm": 1.9, "1000 T nm": 75.0}, "HSE06": {"100 T nm": 1.8, "1000 T nm": 76.0}, "r²SCAN with spin–orbit coupling": {"100 T nm": 1.9, "1000 T nm": 78.0}}, "longitudinal_mean": {"r²SCAN": {"100 T nm": 1.6, "1000 T nm": 43.0}, "PBEsol": {"100 T nm": 1.7, "1000 T nm": 44.0}, "LAK": {"100 T nm": 1.6, "1000 T nm": 42.0}, "HSE06": {"100 T nm": 1.5, "1000 T nm": 42.0}, "r²SCAN with spin–orbit coupling": {"100 T nm": 1.5, "1000 T nm": 42.0}}, "in_r²SCAN_at_100_T_nm": {"field along x": {"current along x": 1.5, "current along y": 2.0, "current along z": 1.8}, "field along y": {"current along x": 2.1, "current along y": 1.5, "current along z": 1.8}, "field along z": {"current along x": 2.0, "current along y": 2.0, "current along z": 1.8}}}, "Fermi_surface": {"r²SCAN": {"rho_lambda_1e-16_ohm_m2": {"along a": 22.2, "along c": 24.5, "mean": 22.9}, "mean_speed_1e5_m_s": 9.63, "ballistic_conductance_1e15_S_m2": {"(0001)": 0.307, "(10-10)": 0.33, "(11-20)": 0.332, "(10-11)": 0.329}}, "PBEsol": {"rho_lambda_1e-16_ohm_m2": {"along a": 22.5, "along c": 25.1, "mean": 23.3}, "mean_speed_1e5_m_s": 9.12, "ballistic_conductance_1e15_S_m2": {"(0001)": 0.301, "(10-10)": 0.326, "(11-20)": 0.328, "(10-11)": 0.324}}, "LAK": {"rho_lambda_1e-16_ohm_m2": {"along a": 21.8, "along c": 23.8, "mean": 22.5}, "mean_speed_1e5_m_s": 9.77, "ballistic_conductance_1e15_S_m2": {"(0001)": 0.314, "(10-10)": 0.336, "(11-20)": 0.338, "(10-11)": 0.336}}, "HSE06": {"rho_lambda_1e-16_ohm_m2": {"along a": 22.0, "along c": 23.7, "mean": 22.5}, "mean_speed_1e5_m_s": 10.7, "ballistic_conductance_1e15_S_m2": {"(0001)": 0.316, "(10-10)": 0.335, "(11-20)": 0.336, "(10-11)": 0.335}}, "r²SCAN with spin–orbit coupling": {"rho_lambda_1e-16_ohm_m2": {"along a": 22.3, "along c": 24.6, "mean": 23.0}, "mean_speed_1e5_m_s": 9.58, "ballistic_conductance_1e15_S_m2": {"(0001)": 0.305, "(10-10)": 0.329, "(11-20)": 0.33, "(10-11)": 0.328}}}, "at_0_K": {"Hall_coefficient_1e-10_m3_C": {"r²SCAN": {"equal_mean_free_paths": {"field along a": -19.1, "field along c": -12.1, "mean": -16.7}, "equal_relaxation_times": {"field along a": -22.7, "field along c": -13.7, "mean": -19.7}}}, "largest_change_of_a_component_with_finer_meshes_and_sheets_in_r²SCAN": {"equal_mean_free_paths": {"1e-10_m3_C": 0.014, "percent_of_the_largest_component": 0.1}, "equal_relaxation_times": {"1e-10_m3_C": 0.019, "percent_of_the_largest_component": 0.1}}}, "copper_calculated_likewise": {"Hall_coefficient_at_295_K_1e-10_m3_C": {"with_the_phonons'_scattering": {"r²SCAN": -0.399, "PBEsol": -0.389, "RPBE": -0.477}, "equal_mean_free_paths": {"r²SCAN": -0.357, "PBEsol": -0.358, "LAK": -0.35, "HSE06": -0.375}, "equal_relaxation_times": {"r²SCAN": -0.452, "PBEsol": -0.453, "LAK": -0.444, "HSE06": -0.472}}, "transverse_magnetoresistance_at_100_T_nm_percent": {"r²SCAN": 0.027, "PBEsol": 0.027, "LAK": 0.027, "HSE06": 0.028}}, "structure_in_r²SCAN": {"conventional_cell": {"lengths_A": [3.1674, 3.1674, 3.5512], "angles_deg": [90.0, 90.0, 120.0]}, "primitive_vectors_A": [[3.1674, 0.0, 0.0], [-1.5837, 2.7431, 0.0], [0.0, 0.0, 3.5512]], "fractional_sites": [["Zr", 0.0, 0.0, 0.0], ["B", 0.3333, 0.6667, 0.5], ["B", 0.6667, 0.3333, 0.5]]}, "run_times": ["r²SCAN relaxation of the crystal, with a search for lower electronic states, in our DFT code (3 atoms): 88 s on 16 vCPUs (Intel Xeon).", "r²SCAN Fermi sheets at 295 K, with their orbits in a magnetic field, in our DFT code (3 atoms): 142 s on 16 vCPUs (AMD EPYC).", "r²SCAN Fermi sheets at 0 K, with their orbits in a magnetic field, in our DFT code, 2 runs (3 atoms): 18 to 59 s each on 16 vCPUs (AMD EPYC).", "PBEsol Fermi sheets at 295 K, with their orbits in a magnetic field, in our DFT code (3 atoms): 62 s on 16 vCPUs (AMD EPYC).", "LAK Fermi sheets at 295 K, with their orbits in a magnetic field, in our DFT code (3 atoms): 98 s on 16 vCPUs (AMD EPYC).", "HSE06 Fermi sheets at 295 K, with their orbits in a magnetic field, in our DFT code (3 atoms): 76 s on 16 vCPUs (AMD EPYC).", "r²SCAN with spin–orbit coupling Fermi sheets at 295 K, with their orbits in a magnetic field, in our DFT code (3 atoms): 76 s on 16 vCPUs (AMD EPYC).", "r²SCAN phonons and their Hall coefficient, in our DFT code (3 atoms): 263 s on 32 vCPUs (AMD EPYC).", "PBEsol relaxation of the crystal, with a search for lower electronic states, in our DFT code (3 atoms): 22 s on 32 vCPUs (Intel Xeon).", "PBEsol phonons and their Hall coefficient, in our DFT code (3 atoms): 257 s on 32 vCPUs (Intel Xeon).", "RPBE relaxation of the crystal, with a search for lower electronic states, in our DFT code (3 atoms): 37 s on 32 vCPUs (Intel Xeon).", "RPBE phonons and their Hall coefficient, in our DFT code (3 atoms): 265 s on 32 vCPUs (Intel Xeon)."]}